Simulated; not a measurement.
{"step": "HCOOH* → CHOH* + O*", "covered_by": "CH2CHCH2*, 3 in the cell, or 2.9 a nm²", "face": "Ir(111)", "about": "Part of a network of reactions for the thermal atomic layer deposition of Ir on itself. The slab was cut from the crystal at rev-vdW-DF2's lattice (a = 3.859 Å), and is 11.1 Å thick, with its lowest 67% of atoms held. In rev-vdW-DF2's tests of this slab with Cl, CO and an adatom, a finer k-mesh than the energies' moved an energy of adsorption by up to 0.02 eV (1.0%), a wider cell (where the site was the same) by 0.05 eV (2.3%), and more held layers by 0.06 eV (2.9%), where the percentages are of those energies' mean size.", "method": "Plane-wave PAW DFT in our DFT code. rev-vdW-DF2 made the structures and vibrations, from starts that learned potentials proposed, and r²SCAN+rVV10, optB88-vdW and RPBE are single points on those structures. optB88-vdW is close kin to rev-vdW-DF2, so their agreement shows little. RPBE has no dispersion, so it binds large fragments too weakly, to the slab and to each other. A star marks what is adsorbed. Energies are electronic, with no zero-point energy unless they say so. PET-MAD ran with D3 dispersion. The slab is Ir96, with its lowest 64 atoms held, in a cell of 1.03 nm² by 27.5 Å, with a dipole correction. Its k-mesh is 2×2 shifted for structures and 3×3 shifted for energies, which are extrapolated from a Gaussian smearing of 0.2 eV. Each energy had a search for lower electronic states. rev-vdW-DF2's also tested for a magnet, and the other methods have spin only where it found one. In a bond or a structure the slab's atoms are marked (s) and the layer's (l), and z is from the slab's highest atom under the layer alone. Atoms count as bonded within 1.22 times the sum of their covalent radii plus 0.1 Å, and hollows of different stacking aren't told apart. Wavenumbers are with the slab held still, so by the reduced mass the stretch of a bond to one of its atoms is too low, by up to about half where that atom is much the lighter. The layer is held still too, so the stretch of a heavy atom's bond to one of its light atoms can be several times too low. The layer's copies are spectators, and whatever the equation names is added to them. Every structure has that same count, which stay whole on the slab but are arranged anew, and its energy is taken against the layer alone, as its own search arranged it, which needn't be the lowest way. What is added can squeeze the spectators into the rest of a small cell, which can cost more than on a wide face at this coverage. Only a metal atom that is added, bare or in a complex, may bond to spectators, and not if one of its ligands is their like. Any other bond to one counts as another species, and so as another step. Whether such a layer would form, or last at a process's temperature, isn't tested here. Each reactant and product is at its lowest found, in a cell of its own with the whole layer.", "the_layer_alone_in_rev-vdW-DF2": {"copies_by_their_bonds": {"C to 1 Ir (×3)": 3}}, "search": "The learned potential PET-MAD began 18 scans and 40 guesses with the bonds half made, tried tops in 80 further arrangements of the spectators, and refined the lowest. DFT tried 3 of its lowest paths, and a lower one may exist. Moves between sites, of the spectators too, are taken to be faster than the step.", "known_errors": ["Against 15 barriers of small molecules on Ru, Rh, Ir and NiAl, derived from measurements (three are those of functionals that match molecular beams, one of them RPBE), the mean absolute error was 0.41 eV (46% of the mean size) in rev-vdW-DF2, 0.50 (55%) in r²SCAN+rVV10, 0.35 (39%) in optB88-vdW and 0.16 (18%) in RPBE. On average rev-vdW-DF2 put the 7 from the gas 0.56 eV (77%) too low, the 5 splittings on the surface 0.29 eV (31%) too low and the 3 recombinations 0.28 eV (22%) too high. In rev-vdW-DF2, 29 differences between them of over 0.2 eV (0.87 on average) were 58% off, and 86% had the right sign. So rev-vdW-DF2 missed our pass mark (0.2 eV and 25%, with differences under 50% off and 85% right in sign). RPBE met it. Trends between faces are barely tested. No measured case had a halogen, a precursor or a large ligand, or was on Mo or a silicide.", "That check is of clean faces. Among spectators only two values were checked, water's binding among O on Ru and CO's barrier to burning among O on Rh (with 0.44 of a layer, against the measured 0.5), and the mean absolute error was 0.18 eV (20% of the mean size) in rev-vdW-DF2, 0.33 (37%) in r²SCAN+rVV10, 0.18 (21%) in optB88-vdW and 0.27 (30%) in RPBE. These are too few for a pass.", "A lower arrangement may exist. A fragment that is no step's reactant has seldom had such a start.", "Of 161 random states and tops on covered faces, a search twice as long from another seed found one lower by over 0.1 eV for 29 (18%), by 1.12 eV at most, and only a higher one for 25. It found one for 1 of the 2 that had none.", "In 14 random cases with no spin in the narrower cells, VASP's r²SCAN+rVV10 gave the saddles' heights over their two ends within 0.008 eV of this program's on average (1.0% of their mean size), and 0.04 eV at worst."], "outcome": "The top is a saddle that was converged on DFT's forces, with a negative curvature along its mode. DFT relaxations from its two sides gave the structures before and after it. Those could stop at 0.05 eV/Å, so either may be a shelf and no true minimum.", "top_above_the_reactants_eV": {"covered": {"rev-vdW-DF2": 0.92, "r²SCAN+rVV10": 0.94, "optB88-vdW": 1.0, "RPBE": 1.3, "range": "0.38 eV, 37% of their mean size (0.08 eV without RPBE)"}, "clean": {"rev-vdW-DF2": 0.9, "r²SCAN+rVV10": 0.94, "optB88-vdW": 0.92, "RPBE": 1.16}}, "top_above_the_free_molecule_eV": {"covered": {"rev-vdW-DF2": 0.28, "r²SCAN+rVV10": 0.08, "optB88-vdW": 0.31, "RPBE": 1.65, "range": "1.57 eV, 271% of their mean size (0.23 eV without RPBE)", "signs": "agree"}, "clean": {"rev-vdW-DF2": 0.16, "r²SCAN+rVV10": -0.02, "optB88-vdW": 0.17, "RPBE": 1.1}}, "top_above_the_products_eV": {"covered": {"rev-vdW-DF2": 0.72, "r²SCAN+rVV10": 0.74, "optB88-vdW": 0.69, "RPBE": 0.65, "range": "0.09 eV, 13% of their mean size (0.05 eV without RPBE)"}, "clean": {"rev-vdW-DF2": 0.76, "r²SCAN+rVV10": 0.84, "optB88-vdW": 0.76, "RPBE": 0.84}}, "reaction_energy_eV": {"covered": {"rev-vdW-DF2": 0.21, "r²SCAN+rVV10": 0.19, "optB88-vdW": 0.31, "RPBE": 0.65, "range": "0.46 eV, 135% of their mean size (0.12 eV without RPBE)", "signs": "agree"}, "clean": {"rev-vdW-DF2": 0.15, "r²SCAN+rVV10": 0.1, "optB88-vdW": 0.16, "RPBE": 0.32}}, "rise_of_the_top_from_the_clean_face_eV": {"rev-vdW-DF2": 0.12, "r²SCAN+rVV10": 0.1, "optB88-vdW": 0.15, "RPBE": 0.54, "range": "0.44 eV, 193% of their mean size (0.05 eV without RPBE)", "signs": "agree"}, "rates": {"about": "By transition-state theory, at kT/h over the highest in free energy of the top and the two sides, with no tunnelling, diffusion or count of equivalent paths. Where two fragments meet, a constant is per site, and is to be multiplied by both coverages. The adsorbate's atoms vibrate harmonically on a rigid slab, with imaginary modes and those under 50 cm⁻¹ raised to that, which understates the entropy of what is loosely bound. They leave out the layer's own vibrations and the entropy of its arrangements.", "°C": [200, 300, 400], "forward": {"rev-vdW-DF2_zero_point_change_to_the_top_eV": -0.02, "rev-vdW-DF2_prefactor_over_the_top_at_300_°C_per_s": "5.0e+11", "log10_rate_constant_per_s": {"rev-vdW-DF2": [2.0, 3.7, 4.9], "r²SCAN+rVV10": [1.9, 3.6, 4.8], "optB88-vdW": [1.3, 3.1, 4.4], "RPBE": [-2.0, 0.4, 2.1], "range": [4.0, 3.3, 2.8], "range_without_RPBE": [0.7, 0.6, 0.5]}}, "backward": {"rev-vdW-DF2_zero_point_change_to_the_top_eV": 0.0, "rev-vdW-DF2_prefactor_over_the_top_at_300_°C_per_s": "1.6e+12", "log10_rate_constant_per_s": {"rev-vdW-DF2": [4.6, 6.0, 6.9], "r²SCAN+rVV10": [4.3, 5.7, 6.7], "optB88-vdW": [4.9, 6.2, 7.1], "RPBE": [5.4, 6.6, 7.4], "range": [1.1, 0.9, 0.7], "range_without_RPBE": [0.6, 0.5, 0.4]}}, "from_the_gas": {"about": "Of an ideal gas that is trapped at every collision, and then either leaves or takes this step, on 15 sites a nm². It assumes a free way to where the path begins, which may be a ready hole in the layer, so the real chance may be orders of magnitude lower.", "collisions_per_site_and_s_at_10_Pa": [12000.0, 11000.0, 10000.0], "log10_chance_per_collision_if_the_way_in_is_free": {"rev-vdW-DF2": [-7.9, -7.3, -6.8], "r²SCAN+rVV10": [-5.6, -5.4, -5.3], "optB88-vdW": [-8.2, -7.5, -7.0], "RPBE": [-22.4, -19.3, -17.0], "range": [16.8, 13.9, 11.7], "range_without_RPBE": [2.6, 2.1, 1.7]}}}, "in_rev-vdW-DF2": {"apart": {"HCOOH*": "O to 1 Ir", "CHOH*": "C to 1 Ir", "O*": "O to 3 Ir"}, "along_the_path": {"before": {"eV_against_the_top_on_the_structures_mesh": -0.51, "parting_O1–C2_Å": 1.44, "bonded": "O to 2 Ir; C to 1 Ir"}, "top": {"eV_against_the_top_on_the_structures_mesh": 0.0, "parting_O1–C2_Å": 2.09, "bonded": "O to 2 Ir; C to 1 Ir"}, "after": {"eV_against_the_top_on_the_structures_mesh": -0.5, "parting_O1–C2_Å": 3.08, "bonded": "O to 3 Ir; C to 1 Ir"}}, "at_the_top": {"bonds_to_the_slab_Å": {"O1–Ir(s)": [2.06, 2.06], "C2–Ir(s)": [1.96]}, "own_bonds_Å": {"C2–H3": 1.1, "C2–O4": 1.33, "O4–H5": 1.0}, "bader_charge_e": -0.66, "bader_charges_e": {"O1": -0.78, "C2": 0.61, "H3": 0.07, "O4": -1.09, "H5": 0.54}, "work_function_eV": {"the_layer_alone": 4.14, "with_it": 4.38}, "wavenumbers_cm-1": "297i 119 145 260 309 360 478 591 641 924 1162 1214 1365 3013 3167", "to_the_nearest_spectators_Å": ["H5–H(l) 2.11", "O1–H(l) 2.62", "C2–C(l) 3.41"], "structure_Å": "O1 0.00 0.00 1.37; C2 -0.03 2.04 1.81; H3 -0.94 1.84 2.38; O4 0.98 2.27 2.63; H5 1.76 2.54 2.06; Ir(s) -1.33 0.10 -0.20; Ir(s) 1.34 0.10 -0.19; Ir(s) -0.01 2.49 -0.10; H(l) 3.35 1.17 2.25; H(l) -0.53 -2.49 2.02; C(l) -1.50 5.11 1.95"}}, "notes": ["In RPBE the reactant lies above the free molecule at this structure, so barriers and rates from that state mean little there."], "doubts": ["The barrier to getting through the layer from the gas has no estimate here, and may be what limits this step."], "run_times": ["a search for a fragment's layers with the learned potential PET-MAD (152 atoms): 3,305 s on 16 vCPUs (AMD EPYC).", "anneals by molecular dynamics, and relaxations with a learned potential, and not DFT (120 atoms): 92 s on one shared H100.", "relaxations with a learned potential, and not DFT (120 atoms): 2 s on one shared H100.", "rev-vdW-DF2 relaxation of a slab in our DFT code, 5 runs (120 atoms): 122 to 291 s each on 16 vCPUs (AMD EPYC, Intel Xeon).", "rev-vdW-DF2 single point on a slab in our DFT code, with a search for lower electronic states, 4 runs (120 to 125 atoms): 62 to 835 s each on 16 vCPUs (AMD EPYC).", "a search for a fragment's poses with the learned potential PET-MAD (101 atoms): 772 s on 16 vCPUs (AMD EPYC).", "a search for a step's saddles with the learned potential PET-MAD, 2 runs (101 to 125 atoms): 635 to 1,827 s each on 16 vCPUs (AMD EPYC, Intel Xeon).", "a search for a fragment's poses among spectators with the learned potential PET-MAD (125 atoms): 786 s on 16 vCPUs (Intel Xeon).", "rev-vdW-DF2 search for a saddle and its ends in our DFT code, with the learned potential PET-MAD choosing the steps (125 atoms): 3,205 s on 16 vCPUs (Intel Xeon).", "r²SCAN+rVV10 single point on a slab in our DFT code, with a search for lower electronic states, 2 runs (120 to 125 atoms): 332 to 366 s each on 16 vCPUs (AMD EPYC).", "optB88-vdW single point on a slab in our DFT code, with a search for lower electronic states, 2 runs (120 to 125 atoms): 81 to 108 s each on 16 vCPUs (AMD EPYC).", "RPBE single point on a slab in our DFT code, with a search for lower electronic states, 2 runs (120 to 125 atoms): 95 to 144 s each on 16 vCPUs (AMD EPYC, Intel Xeon).", "rev-vdW-DF2 force constants of an adsorbate by finite differences in our DFT code (125 atoms): 1,661 s on 16 vCPUs (Intel Xeon)."]}